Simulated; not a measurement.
{"formula": "SrZrO3", "space_group": "I4/mcm", "property": "infrared spectrum", "method": {"name": "r²SCAN, from the harmonic vibrations at Γ and the Born charges", "program": "dft", "known_error": "In our tests of r²SCAN on 200 measured infrared and Raman lines of 41 crystals, half of the frequencies were within 1.6% and nine in ten within 7%, soft ones worst, but no intensity was compared with a measurement."}, "notes": ["The lines are at their harmonic, transverse frequencies, and a negative one is imaginary. Stability away from Γ wasn't calculated. Only some are described one by one, mostly the strongest. Intensities are areas, averaged over directions and for a mole of the formula as it's written. A relative one has the largest as 100, and is null where symmetry forbids the line. Brackets give the direction of the field that is absorbed. Only the main shares of the kinetic energy are given. A line with no motion named may still stretch bonds.", "The remaining notes are on the crystal's structure and ground state.", "A real form can lie above another if it is made at high pressure or temperature. DFT can also misrank two forms, as r²SCAN puts rutile above anatase, and hcp Co above bcc.", "The gap in r²SCAN is typically 20 to 30% too narrow, by our tests."], "caution": "Some of these results are doubtful; see the notes after them.", "structure": {"cell": {"a": 5.771, "c": 8.358}, "sites": [["Sr", "4b", 0, 0.5, 0.25], ["Zr", "4c", 0, 0, 0], ["O", "4a", 0, 0, 0.25], ["O", "8h", 0.192, 0.692, 0]], "relaxed_in": "r²SCAN", "starting_structure": "a calculated one from the Materials Project"}, "values": {"infrared_active_lines": 8, "strongest_line_cm-1": null, "as_calculated_for_the_unstable_structure": {"strongest_line_cm-1": 504, "its_intensity_km_per_mol": 1445, "total_intensity_km_per_mol": 6464, "highest_polar_longitudinal_frequency_cm-1": 742, "lines": [{"frequency_cm-1": -84, "symmetry": "Eg", "relative_intensity": null, "raman_active": true, "kinetic_energy": "O 87%"}, {"frequency_cm-1": 99, "symmetry": "Eu (⊥ c)", "relative_intensity": 59, "raman_active": false, "kinetic_energy": "Sr 48%, O 46%"}, {"frequency_cm-1": 156, "symmetry": "A2u (∥ c)", "relative_intensity": 16, "raman_active": false, "kinetic_energy": "Sr 60%, O 22%, Zr 18%"}, {"frequency_cm-1": 199, "symmetry": "Eu (⊥ c)", "relative_intensity": 63, "raman_active": false, "kinetic_energy": "Zr 46%, O 41%"}, {"frequency_cm-1": 221, "symmetry": "Eu (⊥ c)", "relative_intensity": 42, "raman_active": false, "kinetic_energy": "O 78%, Zr 22%"}, {"frequency_cm-1": 228, "symmetry": "A2u (∥ c)", "relative_intensity": 84, "raman_active": false, "kinetic_energy": "O 59%, Zr 40%"}, {"frequency_cm-1": 321, "symmetry": "Eu (⊥ c)", "relative_intensity": 27, "raman_active": false, "kinetic_energy": "Zr 85%, O 15%"}, {"frequency_cm-1": 504, "symmetry": "Eu (⊥ c)", "relative_intensity": 100, "raman_active": false, "kinetic_energy": "O 99%", "motion": "stretches Zr–O"}, {"frequency_cm-1": 536, "symmetry": "A2u (∥ c)", "relative_intensity": 56, "raman_active": false, "kinetic_energy": "O 98%", "motion": "stretches Zr–O"}, {"frequency_cm-1": 808, "symmetry": "A2g", "relative_intensity": null, "raman_active": false, "kinetic_energy": "O 100%", "motion": "stretches Zr–O"}], "all_absorbing_lines_cm-1": [99, 156, 199, 221, 228, 321, 504, 536], "their_relative_intensities": [59, 16, 63, 42, 84, 27, 100, 56]}}, "ground_state": {"method": "r²SCAN", "program": "dft", "energy_above_hull_meV_per_atom": 10, "magnetic_order": "none"}, "notes_on_the_results": {"notes": ["By symmetry, the optical modes are A1g + B1g + 2B2g + 3Eg, seen in Raman spectra alone; 3A2u + 5Eu, seen in infrared spectra alone; and A1u + 2A2g + B1u, seen in neither.", "The second strongest line, at 228 cm⁻¹, is 84% as strong as the strongest, so a small error could make them change places. No line or strength counts as a value, since the structure is unstable.", "The Born charges, as means over directions and each element's atoms, are 2.49 for Sr, 5.86 for Zr and −2.78 for O.", "An imaginary frequency means that in r²SCAN the crystal would distort along that vibration. Moving the atoms along the vibration at 84i cm⁻¹ would lower the space group to C2/c or C2/m, or further, depending on how its components are combined.", "The remaining notes are on the crystal's structure and ground state.", "The crystal lies 10 meV per atom above another structure of this formula, a measured one (COD 1528398) in space group Pnma."]}, "run_times": {"this_property": ["r²SCAN DFPT Γ-point phonons, permittivity and Born charges with their ground state (10 atoms, 75 k-points, 144-point k-mesh for the field's response in a reduced basis): 2.2 min on 16 vCPUs (Intel Xeon)."]}}